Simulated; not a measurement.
{"formula": "OsTe2", "space_group": "Pa-3", "property": "relaxed structure and formation energy", "method": {"name": "r²SCAN", "program": "our DFT code", "known_error": "On compounds other than oxides and halides in our tests, it missed measured formation enthalpies by 0.06 eV per atom and volumes by 1.6% on average. Its competing phases and elements may have used any of our builds. Put on one zero, their energies agreed within 0.13 meV per atom in nine of ten, but about one magnetic run in fifty ended in another state."}, "notes": ["A learned potential took the relaxation's first steps, and DFT finished it. No distortion of lower symmetry was looked for, except any that an order of spins or orbitals brings, so the crystal may be unstable against one.", "The hull is built from a list of measured and predicted phases of these elements, in the same method. Most of those were relaxed by a learned potential and then loosely by DFT, which in a few left the potential's cell as it was.", "In our tests the cohesive energies of 22 transition metals missed by 0.4 eV per atom on average, and a compound carries its elements' errors in proportion.", "The formation energy is relative to hcp Os and trigonal Te.", "A real form can lie above another if it is made at high pressure or temperature. DFT can also misrank two forms, as r²SCAN puts rutile above anatase, and hcp Co above bcc."], "caution": "Some of these results are doubtful; see the notes after them.", "structure": {"cell": {"a": 6.441}, "sites": [["Os", "4a", 0, 0, 0], ["Te", "8c", 0.3729, 0.3729, 0.3729]], "relaxed_in": "r²SCAN", "before_relaxation": {"source": "a measured one from the Crystallography Open Database", "space_group": "Pa-3", "cell": {"a": 6.397}, "sites": [["Os", "4a", 0, 0, 0], ["Te", "8c", 0.3729, 0.3729, 0.3729]]}}, "values": {"formation_energy_eV_per_atom": -0.131, "energy_above_hull_meV_per_atom": 15, "cohesive_energy_eV_per_atom": 4.35, "band_gap_eV": 0.0, "states_at_fermi_level_per_eV_per_atom": 0.015, "unenhanced_sommerfeld_coefficient_mJ_per_K2_per_mol_of_atoms": 0.04, "density_g_per_cm3": 11.07, "volume_Å3_per_atom": 22.27, "magnetic_order": "none", "formation_energy_with_spin_orbit_eV_per_atom": -0.108, "band_gap_with_spin_orbit_eV": 0.0, "states_at_fermi_level_with_spin_orbit_per_eV_per_atom": null, "dimensions_of_bonding": 3, "is_polar": false, "nearest_neighbours_Å": {"Os–Te": 2.67}, "neighbours": {"Os": "6 Te at 2.67 Å [OsTe₆ octahedron, angles 85 to 95°]", "Te": "3 Os at 2.67 Å and 1 Te at 2.84 Å"}, "lowest_mixture_of_other_formulas": [{"formula": "Te", "share_of_atoms": 0.667}, {"formula": "Os", "share_of_atoms": 0.333}], "energy_above_that_mixture_meV_per_atom": -131}, "measured": ["Measured at an unlisted temperature: a = 6.397 Å (Stingl et al., Zeitschrift für Kristallographie 202, 163, 1992; COD 8104490). The relaxed volume is 2.1% larger. In the measured cell, the relaxed fractional coordinates put every atom within 0.01 Å of its measured place.", "Measured: volume 21.81 Å³/atom (diffraction)."], "notes_on_the_results": {"notes": ["The values with spin–orbit coupling rest on a further run, with no atom moved. All the others leave it out. In our tests on six compounds, our DFT code and VASP differed by 0.01 eV per atom on average in the coupling's effect on the formation energy. The states vary steeply with energy near the Fermi level, so their average can be far from the density at that level itself.", "The states at the Fermi level are averaged over about 0.1 eV. The mesh of k-points doesn't resolve so few, so they and the Sommerfeld coefficient are only rough.", "Through its 6 Te, Os shares corners with 12 Os (Os–Te–Os 117°).", "The crystal lies 15 meV per atom above another structure of this formula, one built by analogy with a form of RuTe₂, in space group Pnnm. That structure has a formation energy of −0.146 eV per atom and 23.2 Å³ per atom, and is listed with 6 atoms in its primitive cell. On its own mesh of k-points, that structure's gap is 0.8 eV in r²SCAN (a full calculation, which looks between those k-points, may find it up to 1 eV narrower, or closed).", "The relaxed crystal is itself among the listed phases, one from the Materials Project, and the Materials Project or the COD lists a sample in its space group.", "No lower state came from starting with parallel spins.", "Any gap is under 0.05 eV, as the valence and conduction bands touch or nearly do. They are at most 0.03 eV apart.", "With spin–orbit coupling it has no gap, as the valence and conduction bands overlap by at least 0.05 eV.", "Its bands, in r²SCAN, touch or overlap only slightly, and that functional can close a real gap."]}, "run_times": {"relaxation_and_ground_state": ["Our DFT code, r²SCAN single point, 5 runs (12 atoms): from 10 s (128 k-points, light settings) to 22 s (432 k-points) on 4 vCPUs (Intel Xeon), summing to 75 s.", "Our DFT code, r²SCAN relaxation (12 atoms, 128 k-points, 5 steps): 17 s on 4 vCPUs (Intel Xeon).", "Our DFT code, r²SCAN single point with band energies, 2 runs (12 atoms, 250 k-points): 13 s (bands at 163 k-points) and 14 s (bands at 61 k-points) on 16 vCPUs.", "Our DFT code, r²SCAN single point with band energies (12 atoms, 250 k-points, bands at 9 k-points): 16 s on 4 vCPUs (Intel Xeon).", "Our DFT code, r²SCAN single point with density of states (12 atoms, 5×5×5 k-mesh, 10×10×10 k-mesh for the density of states): 8 s on 16 vCPUs (Intel Xeon).", "Our DFT code, r²SCAN+SOC single point with density of states (12 atoms, 5×5×5 k-mesh, 10×10×10 k-mesh for the density of states): 27 s on 16 vCPUs (AMD EPYC).", "Our DFT code, r²SCAN+SOC single point with band energies, 2 runs (12 atoms, 5×5×5 k-mesh, bands at 9 k-points): 8 to 11 s each on 16 vCPUs (AMD EPYC).", "Together these used 29 vCPU-minutes."]}}